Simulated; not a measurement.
{"formula": "TaNiIrZn", "space_group": "I-4m2", "property": "optical response and colour of a metal", "method": {"name": "r²SCAN", "program": "dft", "known_error": "In our tests on 21 metals, its reflectance near 633 nm missed the measured one by 4 percentage points in the median, but by 19 to 28 in copper, TiN and AuAl₂, and in an earlier test by 38 in VN."}, "notes": ["The spectrum is that of independent particles, without local fields or spin–orbit coupling. The free electrons' damping isn't calculated, but taken as 0.1 eV. The transitions between bands are smeared by 0.1 eV, and their lifetimes, which would smooth peaks and dips, are left out.", "A reflectance is a flat surface's at normal incidence, and the colour is that of its mirror reflection in daylight. They and ε are means over polarisations. The film is free-standing and has that mean ε, and the sunlight is AM1.5G. The sphere is far smaller than the wavelength, and a value for a range is a mean over photon energy.", "The lowest plasmon is taken as the first energy at which ε₁ rises through zero with an ε₂ under 2, or under 5 if that zero is sharp. The strongest peak of energy loss can lie far higher. Over 8 eV ε₁ often grazes zero, so the plasmon can be many eV wide, and another zero could have counted. Its energy hasn't been tested against measurement."], "values": {"unscreened_plasma_energy_of_free_electrons_eV": 1.76, "polarisation_of_plasmon_and_onset": "none, as they are those of the mean ε", "lowest_plasmon_eV": 16.87, "interband_onset_eV": null, "reflectance_percent": {"450 nm": 54, "550 nm": 57, "633 nm": 55, "650 nm": 55}, "permittivity_at_633_nm": {"ε1": 13, "ε2": 29}, "interband_ε2": {"0.5 eV": 50, "0.75 eV": 43, "1 eV": 32, "1.25 eV": 31, "1.5 eV": 30, "2 eV": 29, "3 eV": 17, "5 eV": 12}, "colour_CIELAB": {"L*": 80, "a*": -3, "b*": 1, "C*": 3}, "sunlight_absorbed_by_an_opaque_piece_percent": 44, "daylight_through_a_10_nm_film_percent": 14, "width_of_hyperbolic_range_eV": 0.0, "absorption_of_a_small_sphere_in_water_um2_per_um3": {"400 to 700 nm": 10, "700 to 1350 nm": 3.3}, "mean_interband_ε2_from_800_to_2500_nm": 37}, "structure": {"cell": {"a": 3.902, "c": 7.286}, "sites": [["Ta", "2a", 0, 0, 0], ["Ni", "2c", 0, 0.5, 0.25], ["Ir", "2d", 0, 0.5, 0.75], ["Zn", "2b", 0, 0, 0.5]], "relaxed_in": "r²SCAN", "starting_structure": "a calculated one from the Alexandria database"}, "ground_state": {"method": "r²SCAN", "program": "dft", "energy_above_hull_meV_per_atom": 14, "magnetic_order": "none"}, "notes_on_the_results": {"notes": ["The free electrons' plasma energy is 1.76 eV (1.8 across c and 1.7 along c). The mean ε₁ first rises through zero at 0.16 eV, but with an ε₂ of 88 that is too damped to count as a plasmon. The lowest zero that is sharp, or has little loss, is the plasmon at 16.87 eV.", "Up to 8 eV, the mean ε₂ of the transitions between bands has a local peak of 51 at 0.5 eV. It is already over 1 at 0.3 eV, the lowest energy that is looked at, so no onset is given. A clear window, in which it stays under 1 just above the plasmon, is looked for only where the plasmon lies under 5 eV.", "At 633 nm, depending on the polarisation, it reflects 54% across c and 58% along c, a contrast of 4 points.", "The absorption of a small sphere of it in water has no strong, clear peak between 0.5 and 5 eV, but rises to 43 μm² per μm³ by 5 eV. The sphere's plasmon needs ε₁ near −3.5 and a small ε₂.", "From 3.77 eV to 3.98 eV, ε₁ is negative for one polarisation and positive for another, and that is the widest of several such stretches. But to count as hyperbolic it has to be larger in size than ε₂ in both, and no such range is 0.05 eV wide. Within that stretch it comes nearest at 3.88 eV, where ε is −0.43 + 15i across c and 5.2 + 21i along c."]}, "run_times": {"this_property": ["r²SCAN single point with independent-particle optics (4 atoms, 1,024 k-points, 64 bands, k·p interpolation between the k-points): 63 s on 4 vCPUs (AMD EPYC)."]}}